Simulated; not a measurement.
{"formula": "CaAl2Si2O7(OH)2·H2O", "space_group": "Pnma", "property": "refractive index and optical absorption", "method": {"name": "r²SCAN by independent particles, moved to HSE06's gap, without excitons, local fields, phonons or spin–orbit coupling", "program": "dft", "known_error": "In our tests on 54 crystals with direct gaps over 1.2 eV, it missed the refractive index measured below the gap by 3% on average, while Abbe numbers were about a quarter too high, and absorption near the edge was often only half the measured."}, "notes": ["The onsets share the error of HSE06's gap. In our tests on 19 crystals other than halides to which it gave over 6 eV, HSE06 missed the measured gap, mostly an edge of absorption, by 0.65 eV on average, and was usually too narrow.", "The remaining notes are on the crystal's structure and ground state.", "The gap in r²SCAN is typically 20 to 30% too narrow, by our tests."], "structure": {"cell": {"a": 13.09, "b": 5.86, "c": 8.774}, "sites": [["Ca", "4c", 0.2486, 0.25, 0.0805], ["Al", "4a", 0, 0, 0], ["Al", "4b", 0, 0, 0.5], ["H", "4c", 0.1006, 0.25, 0.3198], ["H", "4c", 0.2167, 0.25, 0.4508], ["H", "4c", 0.3284, 0.25, 0.3801], ["H", "4c", 0.4716, 0.25, 0.2815], ["Si", "4c", 0.1345, 0.25, 0.7278], ["Si", "4c", 0.3685, 0.25, 0.73], ["O", "4c", 0.0395, 0.25, 0.3804], ["O", "4c", 0.0657, 0.25, 0.8847], ["O", "4c", 0.2537, 0.25, 0.3558], ["O", "4c", 0.2513, 0.25, 0.7994], ["O", "4c", 0.4374, 0.25, 0.8868], ["O", "4c", 0.4493, 0.25, 0.3887], ["O", "8d", 0.1157, 0.5219, 0.1288], ["O", "8d", 0.1208, 0.0266, 0.6211]], "relaxed_in": "r²SCAN", "starting_structure": "a measured one from the Crystallography Open Database"}, "values": {"refractive_index_at_long_wavelengths": 1.64, "electronic_permittivity": 2.7, "refractive_index_at_589_nm": 1.65, "refractive_index_at_589_nm_by_polarisation": {"along a": 1.67, "along b": 1.64, "along c": 1.65}, "birefringence_at_long_wavelengths": 0.025, "birefringence_at_589_nm": 0.026, "abbe_number": 83, "onset_of_direct_absorption_at_1_per_μm_eV": 7.54, "onset_above_band_gap_eV": 0.43, "onset_of_direct_absorption_at_10_per_μm_eV": 8.6, "direct_absorption_at_589_nm_per_μm": 0, "efficiency_of_an_ideal_solar_cell_0.5_μm_thick_by_direct_absorption_percent": 0.0}, "measured": ["Measured on CaAl2Si2O7(OH)2(H2O) (lawsonite, Cmcm): size of the birefringence 0.019 (at 589 nm)."], "ground_state": {"method": "r²SCAN", "program": "dft", "energy_above_hull_meV_per_atom": 0, "magnetic_order": "none"}, "notes_on_the_results": {"notes": ["Every transition is moved up by 1.11 eV, which makes the least direct gap 7.11 eV, as in HSE06. That is also its band gap.", "The transition across r²SCAN's least direct gap, at Γ, is weak: its Kane energy 2|p|²/m is 0.92 eV, as a mean over polarisations (0.00 along a, 2.8 along b and 0.00 along c). The first transition at that point whose mean Kane energy is 1 eV or more lies 0.62 eV higher.", "Direct absorption that is under 1 per μm, but can still matter in a thick piece, begins at the least direct gap of 7.11 eV.", "Some polarisation reaches 1 per μm at 7.16 eV, and at 7.72 eV all of them do, a spread of 0.56 eV. By axis, it is first reached at 7.69 eV along a, 7.16 eV along b and 7.72 eV along c.", "Up to 14 eV, the mean ε₂, smoothed by 0.1 eV, has a peak of 2.2 at 10.0 eV."]}, "run_times": {"this_property": ["HSE06 single point with band energies (76 atoms, 18 k-points, bands at 6 k-points): 48 s on 32 vCPUs (AMD EPYC).", "r²SCAN single point with independent-particle optics (76 atoms, 36 k-points, 18-point k-mesh for the optics, 377 bands, k·p interpolation between the k-points): 69 s on 16 vCPUs (AMD EPYC).", "r²SCAN single point with independent-particle optics (76 atoms, 36 k-points, 1 k-point for the optics, 146 empty bands): 41 s on 16 vCPUs (AMD EPYC).", "Together these used 55 vCPU-minutes."]}}